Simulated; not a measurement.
{"formula": "MgFePt6", "space_group": "P4/mmm", "property": "Bader charges", "method": {"name": "r²SCAN, with Bader's analysis of the density", "program": "our DFT code", "known_error": "In our tests on over 100 crystals, our DFT code's and VASP's mean charges of an element differed by 0.01 e in the median, and by about 0.3 e at most, in perchlorates, where our DFT code's match a calculation with all the electrons."}, "notes": ["Sites are numbered by element in the order of the structure's list, and are given only where an element's atoms differ by 0.05 e or more.", "A Bader charge is not an oxidation state: in a salt it's usually smaller, and in an alloy it also counts how the atoms share the space.", "Our own script averages the atoms' charges, and gives any maximum of the density on a bond between two like atoms of a non-metal or metalloid to those atoms.", "Electrons between the atoms, as in an electride, count as an atom's unless the density has a maximum there.", "The values leave out spin–orbit coupling.", "The remaining notes are on the crystal's structure and ground state.", "r²SCAN can give a metal moments that are too large, or that the real one lacks, and can choose the wrong order."], "structure": {"cell": {"a": 3.91, "c": 7.801}, "sites": [["Mg", "1a", 0, 0, 0], ["Fe", "1b", 0, 0, 0.5], ["Pt", "1c", 0.5, 0.5, 0], ["Pt", "1d", 0.5, 0.5, 0.5], ["Pt", "4i", 0, 0.5, 0.2563]], "relaxed_in": "r²SCAN", "starting_structure": "a calculated one from the Open Quantum Materials Database"}, "values": {"mean_charges_e": {"Mg": 1.66, "Fe": 1.06, "Pt": -0.45}, "charges_of_unlike_sites_e": {"Pt1": -0.59, "Pt2": -0.32, "Pt3": -0.45}, "mean_basin_volumes_Å3": {"Mg": 4.9, "Fe": 9.4, "Pt": 17.5}}, "ground_state": {"method": "r²SCAN", "program": "our DFT code", "energy_above_hull_meV_per_atom": 0, "magnetic_order": "ferromagnetic"}, "run_times": {"this_property": ["Our DFT code, r²SCAN single point with Bader charges (8 atoms, 810 k-points, spin-polarised): 77 s on 4 vCPUs (AMD EPYC)."]}}